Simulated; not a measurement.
{"property": "binding energies and charge levels of a defect pair", "host": "anatase TiO₂", "formula": "TiO2", "space_group": "I4_1/amd", "defect": "Nb on a site of Ti next to an interstitial H", "symbol": "Nb_Ti–H_i", "method": "The defects' values and the gaps are calculated by DFT, and not measured. The main ones are the hybrid HSE06's, with r²SCAN's beside them where those were obtained. The program is the DFT code, a plane-wave PAW code, at 420 eV, with one mean-value k-point in each supercell. In every functional the cell is held at r²SCAN's lattice, and the host's sites and the distances between them are r²SCAN's. At each charge r²SCAN relaxed many starts in the small cell (sites, bonds made or broken, spins and random moves), and the best of those in the main cell. HSE06 then relaxed the best few at the charges that might be stable, with further starts where a carrier might settle on one atom. Charged cells have Kumagai and Oba's correction (Phys. Rev. B 89, 195205), by our own code, with the static permittivity. Band edges are the perfect crystal's in the same functional, a hybrid's from a coarse mesh plus r²SCAN's change to a fine one, and they aren't shifted to the measured gap. As a check of the size, r²SCAN's lowest structures were relaxed again in the large cell. There is no spin–orbit coupling, dispersion term or vibrational energy. Each run's spin is collinear and fixed. Open shells with no net spin were tried only on dangling bonds in a covalent crystal, or where some moments had turned over by themselves. Holes on separate anions were mostly tried only with parallel spins, so their net spin is undecided.", "known_error": "Against 60 measured levels of pairs, most of them in Si and none a deep one in an oxide, this method's HSE06 missed by 0.09 eV on average and by at most 0.42, so close levels or spins may be in the wrong order, and 14 of the 60 came out metastable or at or beyond a band's edge. Against 18 measured binding energies HSE06 missed by 0.21 eV on average and by at most 0.74, nearly always binding too strongly. Other functionals' values weren't checked against measurements. Levels in wide-gap oxides and nitrides are probably less sure, since they move with the share of exact exchange. The large cell moved about 95% of r²SCAN's levels and bindings by 0.09 eV or less, though it tends to move a layered host's further. Searching 61 defects again, with three times the random moves, found a lower state in HSE06 for 5 of them, by 0.2 to 0.5 eV, and at 7 of 183 stable charges.", "definitions": "The two parts are nearest neighbours of their kinds of site, and an interstitial lies beside its partner or on an atom beside it. A binding energy is the separate parts' energy less the pair's, so it's positive where they attract. At a fixed charge the parts share it in the cheapest way that their counted states allow, which may leave a hole (h⁺) or an electron (e⁻) to the crystal. At a given Fermi level each has its own stable charge, and electrons come and go at that level. A neutral defect is the lowest of its neutral state and its charged ones with their carriers given to the crystal, at the band's edge or self-trapped. Each charge has the lowest sites, shape and spin that were found for it, so a level may join states on unlike sites. Levels are thermodynamic. Stable charges, structures and unlabelled values are HSE06's. A level at or just beyond an edge is of a localised state, and may lie inside the real gap, above all where HSE06's is too narrow. Another functional's values are for the same charges, from its own valence band, and may lie outside its own gap. They're left out where no such state was obtained in it, or its lowest isn't counted. A state isn't counted if a carrier has over 30% of its weight spread on the far half of the atoms, so shallow, hydrogen-like levels are missing, and such a donor or acceptor shows as charged across the gap. Nor is one in which the host breaks down at an extreme charge, by joining its anions with more holes than the parts bring or by further atoms leaving their sites, though most that have a milder charge's shape do count, as do most pairs with v_O at +2. Such states weren't searched in full. A state's energy is its cell's less the perfect cell's, with its electrons exchanged at the valence band's top and no reservoir for its atoms. Its nearest atoms are in Å from its middle. An atom's moment is the spin in its share of the cell, which can be a neighbour's dangling bond's. A small v is a vacancy.", "notes_with_values_in_HSE06_unless_they_name_another_method": ["Some of these results are doubtful; see the notes after them."], "band_gap_eV": {"HSE06": 3.65, "r2SCAN": 2.53}, "binding_energies": {"at_fixed_charge": [{"reaction": "Nb_Ti(+1) + H_i(+1) → Nb_Ti–H_i(+2)", "binding_eV": {"HSE06": -0.15, "r2SCAN": -0.14, "r2SCAN_in_the_large_cell": -0.15}}], "by_fermi_level_in_HSE06": [{"fermi_level": "the host's own trapped hole's", "reaction": "Nb_Ti(+1) + H_i(+1) → Nb_Ti–H_i(+2)", "binding_eV": {"HSE06": -0.15}}, {"fermi_level": "mid-gap", "reaction": "Nb_Ti(+1) + H_i(+1) → Nb_Ti–H_i(+2)", "binding_eV": {"HSE06": -0.15}}, {"fermi_level": "the conduction band's bottom", "reaction": "Nb_Ti(+1) + H_i(+1) → Nb_Ti–H_i(+2)", "binding_eV": {"HSE06": -0.15}}], "between_neutral_defects_in_HSE06": {"binding_eV": {"HSE06": -0.15}, "with_their_carriers_in_the_crystal": ["Nb_Ti–H_i(+2)", "Nb_Ti(+1)", "H_i(+1)"]}}, "stable_charges_in_HSE06": [2], "charge_transition_levels": [], "parts_alone": {"Nb_Ti": {"stable_charges_in_HSE06": [1], "charge_transition_levels": []}, "H_i": {"stable_charges_in_HSE06": [1], "charge_transition_levels": []}}, "states": [{"method": "HSE06", "charge": 2, "stable_for_fermi_levels_eV": [0.0, 3.65], "net_spin_μB": 0, "structure": "One Nb lies on a 6-fold site of Ti, with 6 O at 1.91 to 2.23 Å. One H lies between the sites, with 1 O at 0.97 Å. Those two atoms are 2.70 Å apart.", "energy_eV": {"HSE06": -2076.377}, "of_which_Kumagai_Oba_correction_eV": 0.256, "nearest_atoms": ["Nb 0.00 -0.63 -1.19", "H 0.00 0.63 1.19", "O 0.00 -0.32 1.02", "O 0.00 -0.61 -3.10", "O 0.00 -2.53 -1.53", "O 1.86 -0.66 -0.62", "O -1.86 -0.65 -0.62", "O 0.00 1.29 -1.54", "O 1.92 1.28 1.73", "O -1.92 1.28 1.73", "Ti 2.06 -0.64 1.38", "Ti -2.07 -0.63 1.37", "O 0.00 3.10 0.88"], "next_state_found": {"method": "HSE06", "higher_by_eV": {"HSE06": 0.13}, "net_spin_μB": 0, "structure": "One Nb lies on a 6-fold site of Ti, with 6 O at 1.85 to 2.13 Å. One H lies between the sites, with 1 O at 0.97 Å. Those two atoms are 2.51 Å apart."}}, {"method": "HSE06", "charge": 1, "stable_for_fermi_levels_eV": null, "net_spin_μB": 1, "structure": "One Nb lies on a 6-fold site of Ti, with 6 O at 1.91 to 2.22 Å. One H lies between the sites, with 1 O at 0.97 Å. Those two atoms are 2.70 Å apart. Its largest moments, in μB, are 0.74 on Ti.", "energy_eV": {"HSE06": -2072.52}, "of_which_Kumagai_Oba_correction_eV": 0.11}, {"method": "HSE06", "charge": 0, "stable_for_fermi_levels_eV": null, "net_spin_μB": 2, "structure": "One Nb lies on a 6-fold site of Ti, with 6 O at 1.90 to 2.22 Å. One H lies between the sites, with 1 O at 0.97 Å. Those two atoms are 2.70 Å apart. Its largest moments, in μB, are 0.75 on Ti and 0.59 on Ti.", "energy_eV": {"HSE06": -2068.63}, "of_which_Kumagai_Oba_correction_eV": 0}], "search": {"charges_tried": [0, 1, 2, 3, 4], "r2SCAN_relaxations_in_the_small_cell": 281, "r2SCAN_relaxations_in_the_main_cell": 21, "HSE06_relaxations": 16}, "host_crystal": {"lattice": "relaxed in r²SCAN", "primitive_cell_Å": ["-3.7778 0.0000 0.0000", "0.0000 -3.7778 0.0000", "1.8889 1.8889 4.7916"], "atoms_Å": ["Ti 0.0000 -0.9445 1.1979", "Ti -1.8889 -0.9445 3.5937", "O 0.0000 -2.8334 0.7885", "O -1.8889 0.9445 4.0031", "O 0.0000 -0.9445 3.1843", "O -1.8889 -0.9445 1.6073"], "static_permittivity_in_r2SCAN_xx_yy_zz": [57.0, 57.0, 27.0], "supercells": {"small": {"atoms": 72, "nearest_image_Å": 9.6}, "main": {"atoms": 162, "nearest_image_Å": 12.8, "matrix": [[2, -1, 2], [1, -2, -2], [4, 1, 1]], "k_point": [0.23, -0.23, -0.208]}, "large": {"atoms": 324, "nearest_image_Å": 16.5}}}, "notes_on_the_results": {"notes_with_values_in_HSE06_unless_they_name_another_method": ["Nb_Ti–H_i(+4) has a state in which atoms of the host have joined or left their sites to take the further holes, which isn't counted. It would lie under the less positive charges for a Fermi level below 0.69 eV.", "Nb_Ti(+3) has a state in which atoms of the host have joined or left their sites to take the further holes, which isn't counted. It would lie under the less positive charges for a Fermi level below 0.75 eV.", "In HSE06 the host traps a hole by itself, 0.51 eV from the band's edge, so a further one that a defect holds no more than 0.05 eV deeper isn't counted."]}, "run_times": ["search of many r²SCAN relaxations, four at a time, in the small cell, 9 runs (72 to 73 atoms): 829 to 1,648 s each on 16 vCPUs (AMD EPYC).", "r²SCAN relaxation, in the main cell, 22 runs: 55 to 547 s each on 8 vCPUs (AMD EPYC, Intel Xeon).", "HSE06 band edges, in the primitive cell (6 atoms): 9 s on 32 vCPUs (AMD EPYC).", "r²SCAN band edges, in the primitive cell, 2 runs (6 atoms): 6 to 23 s each on 32 vCPUs (AMD EPYC).", "HSE06 relaxation, in the main cell, 17 runs: 6 to 37 s each on one H100.", "r²SCAN relaxation, in the large cell, 3 runs: 5 to 16 s each on one H100."]}